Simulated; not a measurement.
{"formula": "CaGa4O7", "space_group": "Pmn2_1", "property": "phonon spectrum", "method": {"name": "harmonic phonons by finite displacements in r²SCAN", "program": "The DFT code for the forces and phonopy 4.13 for the interpolation, with our own scripts for the force constants and sums", "known_error": "In our tests of r²SCAN on insulators without moments, the highest optical frequency at Γ, without any longitudinal shift, was typically 1.3% from the measured one (91 crystals) and the entropy at 298 K 1.2% (62), with nine in ten within about 6 and 4%, but one soft polar mode was 30% too low."}, "notes": ["The force constants are from frozen waves at 8 distinct wavevectors, on a superlattice that is at least 9 Å across.", "The LO–TO splitting is from Born charges and ε∞ found by perturbation theory with r²SCAN.", "The optical frequencies at Γ are without the shift of the longitudinal modes.", "The sums over the modes are given whether or not the crystal survives to each temperature, and leave out anharmonicity and thermal expansion.", "An instability between the calculated wavevectors could be missed, as could a weak one to a uniform strain.", "The Debye temperature is that of a Debye spectrum with the same mean frequency, and can lie far from the usual one, which rests on the sound waves.", "The dispersion's lines are in the reciprocal axes of the conventional cell, and run from Γ up to the wave that doubles the primitive cell. A point with * is interpolated, which is least sure for the lowest branches, and can make a real mode imaginary. At ζ = 0 the longitudinal modes have their shift for that direction. On a superlattice under 10 Å across, a low mode with * can be off by half or more, as one was in our test of HfVGe. Here the interpolation may well make the lowest modes too soft.", "Wavevectors q are in the reciprocal axes of the conventional cell.", "The remaining notes are on the crystal's structure and ground state.", "The gap in r²SCAN is typically 20 to 30% too narrow, by our tests."], "caution": "Some of these results are doubtful; see the notes after them.", "values": {"has_imaginary_modes": false, "highest_frequency_cm-1": 803, "optical_frequencies_at_gamma_cm-1": [34, 52, 62, 71, 96, 98, 103, 122, 126, 127, 143, 146, 149, 151, 164, 169, 173, 193, 198, 200, 205, 212, 218, 219, 221, 227, 246, 247, 254, 257, 267, 270, 273, 286, 294, 315, 315, 321, 344, 369, 378, 497, 508, 516, 520, 523, 524, 532, 554, 585, 596, 599, 608, 612, 615, 619, 632, 661, 670, 705, 714, 720, 734, 739, 750, 755, 777, 785, 788], "highest_longitudinal_frequency_at_gamma_cm-1": 803, "frequencies_at_zone_boundary_cm-1": {"q = (1/2, 0, 0)": [18, 18, 34, 34, 51, 51, 79, 79, 106, 106, 121, 121, 137, 137, 151, 151, 164, 164, 181, 181, 198, 198, 201, 201, 206, 206, 222, 222, 242, 242, 255, 255, 267, 267, 270, 270, 289, 289, 313, 313, 335, 335, 375, 375, 502, 502, 523, 523, 528, 528, 554, 554, 595, 595, 606, 606, 611, 611, 626, 626, 667, 667, 717, 717, 733, 733, 752, 752, 780, 780, 791, 791], "q = (0, 1/2, 1/2)": [30, 30, 62, 62, 92, 92, 104, 104, 107, 107, 114, 114, 133, 133, 144, 144, 154, 154, 167, 167, 187, 187, 189, 189, 205, 205, 208, 208, 224, 224, 227, 227, 245, 245, 271, 271, 271, 271, 332, 332, 392, 392, 406, 406, 495, 495, 506, 506, 540, 540, 553, 553, 603, 603, 603, 603, 637, 637, 652, 652, 667, 667, 699, 699, 734, 734, 740, 740, 769, 769, 779, 779], "q = (1/2, 1/2, 1/2)": [32, 32, 58, 58, 93, 93, 106, 106, 111, 111, 114, 114, 127, 127, 143, 143, 161, 161, 168, 168, 175, 175, 194, 194, 205, 205, 209, 209, 223, 223, 227, 227, 244, 244, 267, 267, 281, 281, 328, 328, 394, 394, 405, 405, 499, 499, 502, 502, 540, 540, 554, 554, 601, 601, 604, 604, 637, 637, 654, 654, 664, 664, 701, 701, 733, 733, 741, 741, 769, 769, 779, 779], "q = (1/2, 0, 1/2)": [44, 44, 69, 69, 85, 85, 93, 93, 97, 97, 111, 111, 125, 125, 139, 139, 148, 148, 166, 166, 180, 180, 186, 186, 212, 212, 220, 220, 240, 240, 244, 244, 257, 257, 282, 282, 293, 293, 328, 328, 364, 364, 377, 377, 501, 501, 502, 502, 537, 537, 553, 553, 592, 592, 599, 599, 640, 640, 656, 656, 674, 674, 702, 702, 738, 738, 747, 747, 763, 763, 777, 777], "q = (0, 0, 1/2)": [47, 47, 67, 67, 79, 79, 93, 93, 99, 99, 110, 110, 132, 132, 142, 142, 146, 146, 161, 161, 180, 180, 187, 187, 210, 210, 226, 226, 238, 238, 242, 242, 258, 258, 284, 284, 291, 291, 328, 328, 364, 364, 377, 377, 497, 497, 507, 507, 534, 534, 554, 554, 593, 593, 599, 599, 640, 640, 655, 655, 676, 676, 700, 700, 740, 740, 746, 746, 764, 764, 777, 777], "q = (0, 1/2, 0)": [47, 51, 61, 68, 74, 88, 90, 96, 100, 110, 111, 117, 126, 128, 148, 156, 158, 164, 170, 175, 177, 180, 194, 197, 215, 217, 221, 226, 235, 238, 242, 248, 255, 264, 268, 273, 275, 292, 315, 317, 343, 361, 385, 391, 493, 501, 505, 511, 518, 520, 542, 544, 604, 608, 615, 626, 626, 629, 636, 659, 661, 674, 704, 714, 721, 725, 747, 748, 758, 772, 791, 795], "q = (1/2, 1/2, 0)": [51, 51, 64, 64, 77, 77, 97, 97, 106, 106, 113, 113, 137, 137, 143, 143, 160, 160, 174, 174, 177, 177, 196, 196, 213, 213, 226, 226, 236, 236, 248, 248, 254, 254, 275, 275, 286, 286, 309, 309, 354, 354, 388, 388, 497, 497, 510, 510, 516, 516, 543, 543, 608, 608, 620, 620, 632, 632, 642, 642, 663, 663, 714, 714, 722, 722, 747, 747, 766, 766, 792, 792]}, "dispersion_cm-1": {"(ζ, 0, 0)": {"ζ = 0": [0, 0, 0, 39, 52, 62, 71, 96, 98, 103, 126, 127, 134, 146, 149, 151, 153, 164, 169, 183, 193, 198, 200, 205, 218, 219, 221, 225, 227, 247, 252, 254, 261, 267, 270, 276, 286, 294, 315, 315, 321, 344, 372, 378, 498, 508, 521, 523, 524, 532, 553, 554, 596, 598, 599, 608, 612, 615, 619, 632, 664, 670, 714, 720, 732, 734, 750, 755, 777, 785, 788, 792], "ζ = 1/4*": [9, 13, 26, 36, 45, 62, 73, 92, 100, 106, 119, 130, 132, 144, 147, 156, 160, 161, 173, 183, 196, 199, 199, 203, 209, 215, 222, 223, 233, 246, 254, 257, 261, 265, 269, 280, 282, 294, 313, 314, 327, 342, 373, 377, 499, 505, 522, 523, 525, 531, 553, 554, 596, 596, 602, 608, 612, 612, 622, 630, 665, 669, 715, 719, 732, 734, 751, 754, 778, 783, 789, 792], "ζ = 1/2": [18, 18, 34, 34, 51, 51, 79, 79, 106, 106, 121, 121, 137, 137, 151, 151, 164, 164, 181, 181, 198, 198, 201, 201, 206, 206, 222, 222, 242, 242, 255, 255, 267, 267, 270, 270, 289, 289, 313, 313, 335, 335, 375, 375, 502, 502, 523, 523, 528, 528, 554, 554, 595, 595, 606, 606, 611, 611, 626, 626, 667, 667, 717, 717, 733, 733, 752, 752, 780, 780, 791, 791]}, "(0, ζ, 0)": {"ζ = 0": [0, 0, 0, 34, 52, 71, 75, 96, 100, 103, 122, 126, 127, 143, 146, 149, 151, 164, 169, 173, 193, 198, 200, 205, 212, 218, 219, 221, 227, 246, 247, 257, 263, 267, 273, 282, 294, 314, 315, 315, 321, 344, 369, 388, 497, 513, 516, 521, 523, 524, 532, 554, 585, 599, 608, 612, 615, 619, 632, 659, 661, 687, 705, 714, 720, 739, 750, 755, 758, 777, 785, 803], "ζ = 1/4*": [24, 26, 45, 55, 69, 72, 86, 90, 103, 104, 121, 127, 132, 136, 145, 145, 154, 158, 171, 174, 187, 188, 197, 205, 206, 219, 220, 226, 229, 244, 248, 251, 259, 270, 270, 275, 284, 301, 316, 319, 329, 352, 379, 390, 496, 506, 509, 513, 521, 526, 535, 547, 603, 604, 608, 618, 622, 623, 635, 660, 660, 680, 704, 715, 721, 733, 748, 750, 760, 773, 789, 798], "ζ = 1/2": [47, 51, 61, 68, 74, 88, 90, 96, 100, 110, 111, 117, 126, 128, 148, 156, 158, 164, 170, 175, 177, 180, 194, 197, 215, 217, 221, 226, 235, 238, 242, 248, 255, 264, 268, 273, 275, 292, 315, 317, 343, 361, 385, 391, 493, 501, 505, 511, 518, 520, 542, 544, 604, 608, 615, 626, 626, 629, 636, 659, 661, 674, 704, 714, 721, 725, 747, 748, 758, 772, 791, 795]}, "(0, 0, ζ)": {"ζ = 0": [0, 0, 0, 34, 52, 62, 94, 98, 103, 105, 122, 126, 127, 143, 146, 149, 153, 164, 169, 173, 193, 198, 200, 212, 214, 218, 219, 222, 227, 246, 254, 257, 267, 270, 273, 282, 286, 294, 315, 319, 321, 344, 369, 378, 497, 508, 516, 521, 524, 528, 554, 562, 585, 596, 606, 608, 615, 619, 632, 661, 670, 686, 705, 714, 734, 739, 746, 750, 758, 777, 785, 788], "ζ = 1/4*": [19, 29, 57, 58, 63, 72, 81, 100, 105, 106, 116, 117, 132, 136, 136, 138, 153, 157, 161, 166, 181, 184, 191, 209, 215, 215, 220, 231, 234, 239, 251, 257, 258, 269, 273, 277, 281, 298, 325, 325, 337, 359, 372, 381, 493, 503, 506, 520, 526, 532, 555, 557, 589, 589, 603, 611, 631, 634, 636, 660, 671, 683, 703, 706, 736, 741, 744, 749, 759, 776, 777, 782], "ζ = 1/2": [47, 47, 67, 67, 79, 79, 93, 93, 99, 99, 110, 110, 132, 132, 142, 142, 146, 146, 161, 161, 180, 180, 187, 187, 210, 210, 226, 226, 238, 238, 242, 242, 258, 258, 284, 284, 291, 291, 328, 328, 364, 364, 377, 377, 497, 497, 507, 507, 534, 534, 554, 554, 593, 593, 599, 599, 640, 640, 655, 655, 676, 676, 700, 700, 740, 740, 746, 746, 764, 764, 777, 777]}}, "density_of_states": {"bin_width_cm-1": 50, "percent_of_modes": [3, 8, 12, 10, 12, 8, 4, 5, 0, 2, 8, 3, 8, 4, 8, 6, 0]}, "mean_frequency_cm-1": 368, "mean_frequency_by_element_cm-1": {"Ca": 153, "Ga": 251, "O": 465}, "debye_temperature_of_the_mean_frequency_K": 705, "widest_gap_cm-1": 86, "branch_groups": [{"branches": 44, "range_cm-1": [0, 407], "kinetic_energy_percent": {"Ga": 46, "O": 40, "Ca": 13}}, {"branches": 8, "range_cm-1": [493, 562], "kinetic_energy_percent": {"O": 78, "Ga": 21}}, {"branches": 10, "range_cm-1": [585, 687], "kinetic_energy_percent": {"O": 89, "Ga": 10}}, {"branches": 10, "range_cm-1": [698, 803], "kinetic_energy_percent": {"O": 91}}], "zero_point_energy_meV_per_atom": 68.4, "vibrational_free_energy_meV_per_atom": {"50 K": 68, "100 K": 66, "200 K": 55, "298 K": 36, "600 K": -55, "1000 K": -232}, "vibrational_entropy_J_per_K_mol_atoms": {"50 K": 2.2, "100 K": 6.5, "200 K": 14.6, "298 K": 21.3, "600 K": 36.1, "1000 K": 48.1}, "isochoric_heat_capacity_J_per_K_mol_atoms": {"50 K": 3.8, "100 K": 8.7, "200 K": 14.9, "298 K": 18.6, "600 K": 22.9, "1000 K": 24.2}, "isochoric_specific_heat_at_298_K_J_per_g_K": 0.519, "mean_on_site_force_constant_N_per_m": {"Ca": 83, "Ga": 389, "O": 254}, "rms_displacement_along_one_axis_at_298_K_Å": null, "rms_displacement_along_one_axis_at_0_K_Å": null, "rms_displacement_by_axis_at_298_K_Å": null}, "structure": {"cell": {"a": 13.138, "b": 5.233, "c": 4.945}, "sites": [["Ca", "2a", 0, 0.057, 0], ["Ga", "4b", 0.1176, 0.6608, 0.462], ["Ga", "4b", 0.2483, 0.1752, 0.4467], ["O", "2a", 0, 0.802, 0.3426], ["O", "4b", 0.124, 0.7597, 0.8193], ["O", "4b", 0.129, 0.3279, 0.3617], ["O", "4b", 0.23, 0.8387, 0.3195]], "relaxed_in": "r²SCAN", "starting_structure": "a calculated one from the Alexandria database"}, "ground_state": {"method": "r²SCAN", "program": "dft", "energy_above_hull_meV_per_atom": 109, "magnetic_order": "none"}, "notes_on_the_results": {"notes": ["No mode is imaginary at the wavevectors that were calculated. Between them the interpolation dips to 7i cm⁻¹ in a few modes, which is probably its own error.", "The zone's boundary is listed only where a wave doubles the cell. The softest mode there has 65% of its kinetic energy on Ga and 26% on O.", "The displacements are unsettled and may be far off, and the sums at 50 to 200 K are less sure than the rest, since they rest on the longest waves, which the interpolation makes too soft.", "The remaining notes are on the crystal's structure and ground state.", "The crystal lies 109 meV per atom above another structure of this formula, a measured one (COD 2002230) in space group C2/c."]}, "run_times": {"this_property": ["r²SCAN single point (24 atoms, 64 k-points): 32 s on 4 vCPUs (AMD EPYC).", "r²SCAN single point, 169 runs: from 10 s (24 atoms, 64 k-points) to 33 s (48 atoms, 32 k-points) on 16 vCPUs (AMD EPYC), summing to 63 min.", "r²SCAN DFPT permittivity and Born charges with their ground state (24 atoms, 32 k-points, further k-points of its own for the field's response): 32 s on 16 vCPUs (AMD EPYC).", "phonopy, phonon spectrum and thermal properties from given force constants (24 atoms): 12 s on 4 vCPUs (Intel Xeon).", "phonopy, phonon density of states from given force constants (24 atoms): 2 s on 4 vCPUs (Intel Xeon).", "phonopy, phonon dispersion from given force constants (24 atoms): 2 s on 4 vCPUs (Intel Xeon).", "Together these used 17 vCPU-hours."]}}